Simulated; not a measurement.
{"formula": "TiAl3", "space_group": "Pm-3m", "property": "dilute substitutional solute", "of": {"solute": "In"}, "method": {"name": "r²SCAN supercell, relaxed in a fixed cell and corrected for its strain", "program": "dft", "known_error": "In pure non-magnetic metals, plain r²SCAN missed 22 measured heats of solution by 0.13 eV on average and up to 0.5, 32 changes of volume by 0.6 Å³ and up to 3.8, with transition metals' the worst, and 18 bindings with a vacancy by 0.07 eV and up to 0.2, and all three heats at saturation were 0.3 to 0.7 eV too high; no compound was checked."}, "notes": ["One atom of In took the place of one of Al or Ti in a supercell of 48 atoms that repeats every 9.7 Å, and the atoms were relaxed in the fixed cell. Each of two unlike sites was calculated."], "caution": "The crystal's structure or ground state is in some doubt; see the notes after the results.", "structure": {"cell": {"a": 3.956}, "sites": [["Ti", "1a", 0, 0, 0], ["Al", "3c", 0, 0.5, 0.5]], "relaxed_in": "r²SCAN", "starting_structure": "a calculated one from the Materials Cloud three-dimensional crystals database, as copied in the data set Massive Atomic Diversity"}, "values": {"replaces": "Al", "heat_of_solution_from_its_element_eV": 0.63, "chemical_potential_of_the_replaced_atom_for_that_heat_from_its_element_eV": -0.22, "heat_of_solution_at_saturation_eV": 0.63, "change_of_volume_Å3_per_solute_atom": 7.1, "strongest_binding_with_a_neighbouring_vacancy_that_is_not_rare_at_that_chemical_potential_eV": 0.19, "that_vacancy_is_of": "Ti"}, "ground_state": {"method": "r²SCAN", "program": "dft", "energy_above_hull_meV_per_atom": 33, "magnetic_order": "none"}, "notes_on_the_results": {"notes": ["Its heat of solution on Al is 0.63 eV, counted from tetragonal In (space group I4/mmm). That is for the growth of the host that favours the solute most, with a chemical potential, counted from the element at 0 K, of −0.22 eV for Al, in equilibrium with solid Ti₃Al₇ from Alexandria. The heat would be 1.50 eV on Ti, in the growth that favours each. So those differences needn't be site preferences. The In prefers the site of Al to that of Ti by 1.52 eV where the host is grown poorest in Al, and the site of Al to that of Ti by 0.64 eV where it is poorest in Ti. None of the compounds of In that were calculated would form first in that growth, so the heat at saturation is the same. The higher the heat at saturation, the less dissolves.", "With the In on Al, relaxing moves the nearest atoms: 4 Ti by 0.05 Å outwards; 8 Al by 0.05 Å outwards. The In stays on the site, and as nearest neighbours has 4 Ti at 2.85 Å and 8 Al at 2.85 Å. By the cell's stress and the host's bulk modulus, each atom of In would swell the crystal by 7.1 Å³, or 46% of a mean atom's volume. For the fixed cell's strain, 0.02 eV has been taken off its energy there. This state has no moments, and no run started with one on the solute.", "On Ti the In would change the volume by +12.0 Å³, and has 12 Al at 2.84 Å.", "Its binding energy with a vacancy of Ti at 2.80 Å is 0.19 eV, so they attract. There the In, which is on Al, moves 0.13 Å towards the empty site. With other neighbours it is 0.25 eV for Al at 2.80 Å. Each is counted from the solute and the vacancy in cells of their own, with every cell corrected for its strain. A lone vacancy takes 0.19 eV on Ti and 0.85 eV on Al, in the growth for which the heat of solution is given. A kind that takes over 0.3 eV more than the cheapest is rare, and its binding doesn't count.", "No site between the atoms was calculated. Each cell was relaxed again after the In, or a lone vacancy's neighbour, had been pushed 0.3 Å off its place, so that no symmetry could hold it. That gained no more than 0.02 eV. A lower form may still have been missed. Zero-point motion and the entropy of vibrations are left out.", "The remaining notes are on the crystal's structure and ground state.", "The crystal lies 33 meV per atom above another structure of this formula, in space group I4/mmm."]}, "run_times": {"this_property": ["Choice of a supercell: 3 s on 16 vCPUs (Intel Xeon).", "r²SCAN single point, 3 runs (4 atoms, 2,592 k-points): 10 to 18 s each on 4 vCPUs, summing to 45 s.", "r²SCAN single point, 12 runs: from 23 s (48 atoms, 3×3×3 k-mesh, spin-polarised) to 2.4 min (47 atoms, 6×6×6 k-mesh) on 16 vCPUs (AMD EPYC), summing to 13 min.", "r²SCAN relaxation in a fixed cell, 18 runs (3×3×3 k-mesh): from 16 s to 68 s (both of those: 48 atoms, 4 steps) on 16 vCPUs (AMD EPYC), summing to 9.4 min.", "Together these used 6.2 vCPU-hours.", "Its runs, timed or not, include those on the perfect crystal, but not any shared ones behind its elements' energies and its competing phases."]}}